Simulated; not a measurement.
{"material": "amorphous Zr₅₂Ni₃₈Mg₁₀", "family": "amorphous metals", "design": {"base": "Zr", "second": "Ni", "second_percent": 38, "third": "Mg", "third_percent": 10, "fourth": null, "fourth_percent": 0}, "nominal_atomic_percent": {"Mg": 10.0, "Ni": 38.0, "Zr": 52.0}, "method": "The learned potential PET-MAD-S 1.6 cooled 6 melts of about 100 atoms (starting temperature 2200 to 2500 K) at 25 to 27 K/ps, with its pressure corrected to DFT's, to 45% of their starting temperature, and then to 300 K in a few ps. r²SCAN then relaxed each glass's atoms and volume at 0 K. So fast a quench leaves more disorder than a real glass has, and the composition may really crystallise or unmix. VASP then calculated the cells in r²SCAN at one k-point, without spin. A cell counts as relaxed if no force is over 0.15 eV/Å. A learned potential proposes how the ions follow a strain, and directions in which it slides are pinned. That can leave one cell's modulus a fifth too high. The moduli are Voigt's averages, an upper bound. Neighbours are counted within the mean of their solid-angle shells, and their means are over the atoms. The mean bond length averages each kind of bond's median. In the list of neighbours alone, the pairs of Mg and Zr with any metal are instead counted up to the first minimum in each pair's radial distribution function, pooled over our metallic glasses: 4.00 Å for Mg–Mg, 3.50 Å for Mg–Ni, 4.16 Å for Mg–Zr, 3.74 Å for Ni–Zr and 4.18 Å for Zr–Zr. Those minima are broad, and cutoffs that were 0.1 Å shorter would lower the count around Mg by 2% and Zr by 2%. The longest of those pairs needn't touch. The solid-angle shells leave out a large atom's furthest neighbours, so the mean coordination number is under this list's average of 13.2, and the mean bond length is shorter than it would be over this list's pairs. Counts up to those minima weren't in the check against measurements. The formation energy is from the elements' crystals and molecules, whose runs had their own cutoff and k-meshes, with no correction.", "check_against_measurements": {"summary": "Against measurements on amorphous metals, this method's mean error, and its root-mean-square error in a change, were: density 3% high and 9% (31 cases); Young's modulus 9% low and 17% (58 cases, and 2 with no value). Over amorphous materials of all sorts, they were 1% high and 2% for 50 bond lengths, and 1% high and 13% for 53 coordination numbers. No formation energy or thermal conductivity was compared. Magnetisations were compared almost only for alloys rich in Fe, Co and Ni. The spins start parallel, so a dilute alloy can keep a moment here and really be no ferromagnet, as Co₄₅Y₅₅ did, with 0.12 T.", "properties": {"density": {"bar": "missed, with an error in a change of 9%, against a bar of 5.5% and 80% for predicting no change", "least_change_taken_as_resolved": "10%"}, "Young's modulus": {"bar": "missed, with an error in a change of 17% (20% among films), against a bar of 11% and 81% for predicting no change", "least_change_taken_as_resolved": "22%"}}}, "density_g_per_cm3": {"mean": 6.699, "standard_error": 0.005, "cells": 6}, "youngs_modulus_gpa": null, "mean_coordination": {"mean": 12.19, "standard_error": 0.018, "cells": 6}, "mean_bond_length_angstrom": {"mean": 2.939, "standard_error": 0.002, "cells": 6}, "formation_energy_ev_per_atom": {"mean": -0.196, "standard_error": 0.002, "cells": 6}, "reuss_lower_bound_on_youngs_modulus_gpa": null, "neighbours": {"Mg": {"Mg": {"number": 1.933, "median_distance_angstrom": 3.04}, "Ni": {"number": 4.083, "median_distance_angstrom": 2.747}, "Zr": {"number": 7.85, "median_distance_angstrom": 3.217}}, "Ni": {"Mg": {"number": 1.075, "median_distance_angstrom": 2.747}, "Ni": {"number": 2.395, "median_distance_angstrom": 2.628}, "Zr": {"number": 6.939, "median_distance_angstrom": 2.73}}, "Zr": {"Mg": {"number": 1.51, "median_distance_angstrom": 3.217}, "Ni": {"number": 5.071, "median_distance_angstrom": 2.73}, "Zr": {"number": 8.551, "median_distance_angstrom": 3.296}}}, "notes_on_the_results": {"why_null": "Values of youngs_modulus_gpa and reuss_lower_bound_on_youngs_modulus_gpa that aren't known to be sound are left out."}, "run_times": ["melt and quench on the learned potential PET-MAD-S 1.6 (with VASP's single points, to correct its pressure), 6 runs (100 atoms): 5,919 to 6,905 s each on 4 vCPUs (AMD EPYC).", "r²SCAN relaxation in VASP, 6 runs (100 atoms): 1,858 to 11,724 s each on 16 vCPUs (AMD EPYC).", "r²SCAN elastic constants in VASP, 6 runs (100 atoms): 1,754 to 2,845 s each on 16 vCPUs (AMD EPYC, Intel Xeon)."]}